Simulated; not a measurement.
{"formula": "TlYSi2O6", "space_group": "C2/c", "property": "spin–orbit splittings at the band edges", "method": {"name": "r²SCAN with spin–orbit coupling", "program": "dft", "known_error": "In our tests on 11 semiconductors with no atom heavier than tellurium, r²SCAN's split-off energies were typically 5% under the measured ones (in Carrier and Wei, arXiv:cond-mat/0403409), while its gaps are usually too narrow, and its spin splittings have had only one test against measurement (Sakano et al., arXiv:1205.3005)."}, "notes": ["The bands, and so the gap, were made self-consistent with spin–orbit coupling, with no atom moved.", "The crystal has an inversion, which with time reversal keeps every level twofold, so no band's spins are split.", "Coordinates of k are in the reciprocal axes of the conventional cell.", "The remaining notes are on the crystal's structure and ground state.", "The gap in r²SCAN is typically 20 to 30% too narrow, by our tests.", "With spin–orbit coupling a gap in r²SCAN is usually too narrow, so it needn't be nearer the real one than the gap without."], "values": {"r²SCAN_gap_without_the_coupling_eV": 4.68, "r²SCAN_gap_with_the_coupling_eV": 4.42, "valence_top_at": "near k = (0.46, 0.04, −0.5)", "conduction_bottom_at": "zone-boundary point k = (1, 0, 0)", "valence_spin_splitting_meV": 0, "valence_spin_splitting_coefficient_α_eV_Å": 0, "conduction_spin_splitting_meV": 0, "conduction_spin_splitting_coefficient_α_eV_Å": 0}, "structure": {"cell": {"a": 10.272, "b": 9.957, "c": 5.426, "beta": 101.57}, "sites": [["Tl", "4e", 0, 0.1829, 0.25], ["Y", "4e", 0, 0.618, 0.25], ["Si", "8f", 0.2187, 0.0803, 0.7977], ["O", "8f", 0.121, 0.4376, 0.1354], ["O", "8f", 0.154, 0.2263, 0.7495], ["O", "8f", 0.1637, 0.0081, 0.035]], "relaxed_in": "r²SCAN", "starting_structure": "a calculated one from the Alexandria database"}, "ground_state": {"method": "r²SCAN", "program": "dft", "energy_above_hull_meV_per_atom": 48, "magnetic_order": "none"}, "notes_on_the_results": {"notes": ["Without the coupling, neither edge is a threefold level that lies clear of the other bands, so no split-off energy is given."]}, "run_times": {"this_property": ["r²SCAN+SOC single point with band energies (20 atoms, 40 k-points, with a search for the band edges over many further k-points): 21 s on 16 vCPUs (Intel Xeon)."]}}